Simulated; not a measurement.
{"formula": "Sr3Ga4Ge4", "space_group": "C2/m", "property": "electric field gradients and quadrupole couplings", "method": {"name": "r²SCAN", "program": "dft", "known_error": "In our tests on 74 crystals, 83 quadrupole couplings of various elements lay typically 10% from the measured ones, and within 25% four times in five, though small ones can be far off."}, "notes": ["The gradients are for atoms at rest. Vzz is the tensor's principal value of largest size. A coupling is the size of eQVzz/h, for the isotope's tabulated quadrupole moment Q (Stone, IAEA, INDC(NDS)-0833, 2021). A site's number counts its element's sites in the structure's order."], "caution": "Some of these results are doubtful; see the notes after them.", "values": {"sites": {"Sr1": {"Vzz_1e21_V_per_m2": 2.02, "asymmetry": 0.37, "isotope": "87Sr", "quadrupole_coupling_size_MHz": 14.9, "highest_NQR_line_MHz": 2.46}, "Sr2": {"Vzz_1e21_V_per_m2": -2.07, "asymmetry": 0.75, "isotope": "87Sr", "quadrupole_coupling_size_MHz": 15.2, "highest_NQR_line_MHz": 2.42}, "Ga1": {"Vzz_1e21_V_per_m2": 2.75, "asymmetry": 0.01, "Vzz_axis": "at 76° to its shortest bond (to Ge)", "isotope": "69Ga", "quadrupole_coupling_size_MHz": 11.4, "highest_NQR_line_MHz": 5.69}, "Ga2": {"Vzz_1e21_V_per_m2": 6.1, "asymmetry": 0.48, "Vzz_axis": "along c", "isotope": "69Ga", "quadrupole_coupling_size_MHz": 25.2, "highest_NQR_line_MHz": 13.1}, "Ge1": {"Vzz_1e21_V_per_m2": 5.94, "asymmetry": 0.46, "isotope": "73Ge", "quadrupole_coupling_size_MHz": 28.1, "highest_NQR_line_MHz": 4.61}, "Ge2": {"Vzz_1e21_V_per_m2": 4.49, "asymmetry": 0.47, "isotope": "73Ge", "quadrupole_coupling_size_MHz": 21.3, "highest_NQR_line_MHz": 3.49}}}, "structure": {"cell": {"a": 25.331, "b": 4.257, "c": 4.901, "beta": 100}, "sites": [["Sr", "2a", 0, 0, 0], ["Sr", "4i", 0.3541, 0, 0.8737], ["Ga", "4i", 0.0956, 0, 0.51], ["Ga", "4i", 0.2467, 0, 0.256], ["Ge", "4i", 0.1954, 0, 0.699], ["Ge", "4i", 0.4514, 0, 0.3868]], "relaxed_in": "r²SCAN", "starting_structure": "a calculated one from the Alexandria database"}, "ground_state": {"method": "r²SCAN", "program": "dft", "energy_above_hull_meV_per_atom": 50, "magnetic_order": "none"}, "notes_on_the_results": {"notes": ["By Löwdin's projections, Ga1's p orbital along the axis of Vzz holds 0.70 electrons, and the two across it 0.74 each on average; Ga2's p orbital along the axis of Vzz holds 0.55 electrons, and the two across it 0.68 each on average. These counts move charge from anions to cations, so they compare only between sites with like neighbours, and to about 0.03 electron. In our tests an imbalance of under 0.2 electron followed the gradient poorly.", "At Sr1, Sr2, Ge1 and Ge2, a coarser mesh of k-points may change the gradient by up to a quarter, or by 0.04 × 10²¹ V/m² where it is small."]}, "run_times": {"this_property": ["r²SCAN single point with electric field gradients, 2 runs (11 atoms): 12 s (400 k-points) and 22 s (800 k-points) on 16 vCPUs (AMD EPYC).", "r²SCAN single point (11 atoms, 400 k-points): 17 s on 16 vCPUs (AMD EPYC).", "Together these used 14 vCPU-minutes."]}}